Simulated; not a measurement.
{"formula": "YPt2Ga", "space_group": "P6_3/mmc", "property": "electric field gradients and quadrupole couplings", "method": {"name": "r²SCAN", "program": "dft", "known_error": "These runs use's own PAW data, which differ from the ground state's."}, "notes": ["The gradients are for atoms at rest. Vzz is the tensor's principal value of largest size. A coupling is the size of eQVzz/h, for the isotope's tabulated quadrupole moment Q (Stone, IAEA, INDC(NDS)-0833, 2021).", "Spin–orbit coupling is left out, which can move the gradients at and beside Pt. In our tests it moved some heavy elements' by next to nothing, and Bi's in Bi₂Se₃ by over half.", "We haven't compared a gradient at Pt with measurement, so the known error doesn't cover it."], "caution": "Some of these results are doubtful; see the notes after them.", "structure": {"cell": {"a": 4.347, "c": 9.117}, "sites": [["Y", "2c", "1/3", "2/3", 0.25], ["Pt", "4f", "1/3", "2/3", 0.5827], ["Ga", "2a", 0, 0, 0]], "relaxed_in": "r²SCAN", "starting_structure": "a calculated one from the Alexandria database"}, "values": {"sites": {"Y": {"Vzz_1e21_V_per_m2": -4.42, "asymmetry": 0.0}, "Pt": {"Vzz_1e21_V_per_m2": -7.61, "asymmetry": 0.0, "Vzz_axis": "along c"}, "Ga": {"Vzz_1e21_V_per_m2": 8.29, "asymmetry": 0.0, "isotope": "69Ga", "quadrupole_coupling_size_MHz": 34.3, "highest_NQR_line_MHz": 17.1}}}, "ground_state": {"method": "r²SCAN", "program": "dft", "energy_above_hull_meV_per_atom": 19, "magnetic_order": "none"}, "notes_on_the_results": {"notes": ["By Löwdin's projections in the DFT code, Pt's d orbitals hold 9.04 electrons, and dxy + dx²−y² − (dxz + dyz)/2 − dz² is −0.09, with z along the axis of Vzz. These counts move charge from anions to cations, so they compare only between sites with like neighbours, and to about 0.03 electron. A positive imbalance makes Vzz more positive, but uneven p orbitals, which aren't counted, often outweigh it.", "The gradient at Pt is what is left of large parts that cancel.", "At Y and Ga, a coarser mesh of k-points may change the gradient by up to a quarter, or by 0.04 × 10²¹ V/m² where it is small."]}, "run_times": {"this_property": ["r²SCAN single point with electric field gradients (8 atoms, 3,249 k-points): 2.0 min on 4 vCPUs (Intel Xeon).", "r²SCAN single point with electric field gradients on a coarser k-mesh as a check (8 atoms, 1,575 k-points): 28 s on 4 vCPUs (Intel Xeon).", "r²SCAN single point (8 atoms, 864 k-points): 23 s on 4 vCPUs (AMD EPYC).", "Together these used 11 vCPU-minutes."]}}